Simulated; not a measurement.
{"formula": "Nb2WGa2", "space_group": "P4/mbm", "property": "plasma frequency and Fermi velocity", "method": {"name": "r²SCAN", "program": "The DFT code and BoltzTraP2 26.3.1", "known_error": "In our tests on 28 metals, its plasma frequencies missed the measured ones by 13% in the median and were mostly too high, most of all in the magnets Fe and FeSn, at 1.7 and 2.6 times the measured."}, "notes": ["BoltzTraP2 interpolated the bands from 324 irreducible k-points. The sums over the Fermi surface are at 300 K, without spin–orbit coupling. The plasma frequency is Drude's, unscreened. All electrons are taken to have one mean free path λ, which isn't calculated. Correlations that make electrons heavier are left out."], "structure": {"cell": {"a": 6.761, "c": 3.516}, "sites": [["Nb", "4g", 0.1753, 0.6753, 0], ["W", "2b", 0, 0, 0.5], ["Ga", "4h", 0.3726, 0.8726, 0.5]], "relaxed_in": "r²SCAN", "starting_structure": "a calculated one from the Alexandria database"}, "values": {"plasma_frequency_eV": 2.65, "rms_fermi_velocity_1e5_m_per_s": 3.77, "resistivity_times_mean_free_path_1e-16_ohm_m2": 28.3, "lowest_plasma_frequency_eV": 2.32, "highest_plasma_frequency_eV": 2.81, "resistivity_times_mean_free_path_along_best_axis_1e-16_ohm_m2": 26.8, "resistivity_times_mean_free_path_along_worst_axis_1e-16_ohm_m2": 31.9}, "ground_state": {"method": "r²SCAN", "program": "dft", "energy_above_hull_meV_per_atom": 50, "magnetic_order": "none"}, "notes_on_the_results": {"notes": ["The plasma frequency is 2.81 eV in the ab plane and 2.32 along c, with a root mean square of 2.65. On their own k-mesh, these sums have 0.31 states per eV and atom at the Fermi level.", "The resistivity times λ is 26.8 × 10⁻¹⁶ Ω m² in the ab plane and 31.9 along c, with a harmonic mean of 28.3."]}, "run_times": {"this_property": ["r²SCAN single point with band energies (10 atoms, 256 k-points, bands at 60 k-points): 13 s on 4 vCPUs (AMD EPYC).", "r²SCAN single point with band energies, 4 runs (10 atoms, 256 k-points): from 10 s (bands at 140 k-points) to 13 s (bands at 320 k-points) on 16 vCPUs (AMD EPYC), summing to 48 s.", "BoltzTraP2, band interpolation and Boltzmann transport, 3 runs (10 atoms, 7 bands): from 4 s (60 irreducible k-points) to 6 s (324 irreducible k-points) on 4 vCPUs (AMD EPYC), summing to 14 s.", "Together these used 15 vCPU-minutes."]}}